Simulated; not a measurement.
{"formula": "BaSr4Au2O8", "space_group": "I4/mmm", "property": "point defect", "of": {"defect": "Ba on Sr's site"}, "method": {"name": "HSE06 supercell at one k-point, with the atoms held where r²SCAN left them after a search in PBEsol, and corrected for its size", "program": "VASP 6.6.1, with our DFT code for the band gap and the permittivities, and pydefect 0.10.1 for the correction"}, "notes": ["Charges from +2 to −2 were calculated, in a supercell of 60 atoms whose images lie 10.7 Å apart. There, at one mean-value k-point, away from Γ, VASP relaxed 17 defect structures with PBEsol, and then, with r²SCAN, the best at each charge that the defect held. A relaxation stops, often at its first step in the second functional, once it is predicted to gain under 4 meV more in the first or 8 meV in the second, and that gain is counted. One that runs out of steps may have up to 50 meV left. The size correction (after Kumagai and Oba) uses a static permittivity of 12.4 to 13.4 by axis.", "An electron that might trap itself beside it wasn't sought. Only the nearest neighbours are listed, so longer bonds may be left out.", "The remaining notes are on the crystal's structure and ground state.", "In our tests on compounds of Rh, Ir, Pd, Pt or Au with oxygen or a halogen, the gap in r²SCAN was typically 30 to 50% narrower than HSE06's, which may itself be too wide."], "caution": "Some of these results are doubtful; see the notes after them.", "values": {"host_band_gap_eV": 3.02, "stable_charges": [0], "further_charges_may_be_stable": true, "transition_levels": []}, "structure": {"cell": {"a": 8.434, "c": 6.584}, "sites": [["Ba", "2a", 0, 0, 0], ["Sr", "8h", 0.2784, 0.2784, 0], ["Au", "4d", 0, 0.5, 0.25], ["O", "16n", 0, 0.2603, 0.2432]], "relaxed_in": "r²SCAN", "starting_structure": "a calculated one, made by putting other elements into a structure from the Materials Project or the Crystallography Open Database and relaxing it with the learned potential PET-OMat"}, "ground_state": {"method": "r²SCAN", "program": "our DFT code", "energy_above_hull_meV_per_atom": 0, "magnetic_order": "none"}, "notes_on_the_results": {"notes": ["VASP then ran HSE06 on two of the defect's structures and on the perfect cell, with the atoms held. Those are the states that were stable in r²SCAN or might become so, and the hybrid hasn't tested any other charge. The valence-band top is the perfect cell's highest level, moved by r²SCAN's step from its k-point to the true top, and the gap of 3.0 eV is HSE06's by our DFT code. These values leave out spin–orbit coupling, which narrows the ground state's gap by 0.04 eV.", "The study in r²SCAN has these doubts. A hole traps itself beside it by 0.25 eV, and in the perfect crystal by perhaps 0.27 eV, so the defect hardly binds it, and the energy and levels at a charge of +1 aren't counted. The hybrid ran only on its structures, so a level beside a charge of +1 isn't settled here either.", "The defect is neutral at every Fermi level, with no level found in the gap. No positive state was found to be stable in the gap (though the crossing (+1/0) lies only 0.03 eV inside the valence band). No negative state was found to be stable in the gap.", "Counting from the valence-band top, the study from r²SCAN's energies, in the same gap, has (+1/0) at 0.25 eV. That study's energy at a charge of +1 isn't plain r²SCAN's, whose self-interaction tends to spread a carrier. The trapped hole's energy is taken from its orbital, as calculated in the same structure without that carrier. Not all of that study's levels are settled.", "At a charge of 0, it has 8 O at 2.65 to 2.89 Å, where Sr had 8 O at 2.54 to 2.85 Å.", "HSE06 often makes so wide a gap too narrow, by a few tenths of an eV or, in the widest, by over 2 eV, so levels may lie further from one edge or both than is given, and one just inside the true gap may be missed."], "on_the_method": {"known_error": "This sort of defect wasn't checked systematically, but donors' levels deeper than 0.1 eV were 0.3 eV from measured ones on average, and anion vacancies' 0.5 eV."}}, "run_times": {"this_property": ["Our DFT code, r²SCAN single point (15 atoms, 45 k-points): 9 s on 4 vCPUs (Intel Xeon).", "Our DFT code, HSE06 single point with band energies (15 atoms, 45 k-points, bands at 1 k-point): 44 s on 16 vCPUs (AMD EPYC).", "Our DFT code, r²SCAN single point with band energies (15 atoms, 5×5×5 k-mesh, bands at 4 k-points): 12 s on 4 vCPUs (Intel Xeon).", "Our DFT code, r²SCAN DFPT Γ-point phonons, permittivity and Born charges with their ground state (15 atoms, 4×4×4 k-mesh, further k-points of its own for the field's response): 43 s on 16 vCPUs (AMD EPYC).", "pydefect, finite-size charge corrections, 20 runs: 2 to 3 s each on 4 vCPUs (AMD EPYC), summing to 48 s.", "Its runs, timed or not, include those on the perfect crystal, and the semilocal search for the defect's structures."]}}